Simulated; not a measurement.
{"formula": "HgCr2S4", "space_group": "Fd-3m", "property": "the band gap in LAK, TASK, mTASK or HLE17, semilocal stand-ins for a hybrid", "method": {"name": "a meta-GGA made for gaps, starting from the crystal as relaxed in r²SCAN", "program": "VASP 6.6.1", "settings": {"functional": "HLE17"}, "run_in": "HLE17", "in_general": "Each meta-GGA is self-consistent on the ground state's structure and magnetic order, without spin–orbit coupling. In our tests against measured gaps, mean errors for s–p semiconductors and wide-gap insulators were: TASK +0.1 and −0.5 eV, mTASK +0.4 and +0.5, LAK −0.2 and −2.4, HLE17 −0.3 and −1.7, and r²SCAN −0.6 and −2.5. All were low for oxides with empty d shells, and TASK averaged −0.7 in oxides and fluorides. VASP gives the levels, and our own scripts find the band edges. Any check in GPAW calls Libxc through a wrapper of our own for LAK and HLE17, and makes some of its PAW files afresh.", "caveats": ["HLE17's authors scaled its exchange and correlation empirically, partly to match semiconductors' measured band gaps, and this crystal may have been among those used."]}, "values": {"band_gap_in_HLE17_in_eV": 0.84, "excess_of_the_least_direct_gap_over_the_band_gap_in_HLE17_in_eV": 0.26}, "structure": {"origin_choice": 2, "cell": {"a": 10.295}, "sites": [["Hg", "8a", 0.125, 0.125, 0.125], ["Cr", "16d", 0.5, 0.5, 0.5], ["S", "32e", 0.2658, 0.2658, 0.2658]], "relaxed_in": "r²SCAN", "starting_structure": "a calculated one from the Materials Project"}, "notes_on_the_results": {"notes": ["Band gap in HLE17, by VASP, on the structure and in the magnetic order that r²SCAN gave: 0.84 eV, indirect, from Γ to a point near k = (0.78, 0, 0). Both edges belong to the majority spin. The least direct gap within one spin is 1.10 eV, at a point near k = (0.64, 0, 0). Here k is in the reciprocal axes of the conventional cell.", "Band gap in r²SCAN itself, by our DFT code in the ground state: 0.42 eV, from the top of the valence bands at a point near k = (0.22, 0.22, 0) in the majority spin to the bottom of the conduction bands at Γ in the other.", "Moments within atomic spheres in HLE17: Cr 3.08 μB (r²SCAN has 2.80), S 0.17 μB (r²SCAN has 0.07)."]}, "run_times": {"this_calculation": ["VASP, HLE17 ground state and band-edge search, including its r²SCAN start (14 atoms, 4×4×4 k-mesh, spin-polarised): 15 min on 16 vCPUs (AMD EPYC)."]}}